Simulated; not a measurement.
{"formula": "Rh6B2P", "space_group": "C2/m", "property": "plasma frequency and Fermi velocity", "method": {"name": "r²SCAN", "program": "The DFT code and BoltzTraP2 26.3.1", "known_error": "In our tests on 28 metals, its plasma frequencies missed the measured ones by 13% in the median and were mostly too high, most of all in the magnets Fe and FeSn, at 1.7 and 2.6 times the measured."}, "notes": ["BoltzTraP2 interpolated the bands from 3924 irreducible k-points. The sums over the Fermi surface are at 300 K, without spin–orbit coupling. The plasma frequency is Drude's, unscreened. All electrons are taken to have one mean free path λ, which isn't calculated. Correlations that make electrons heavier are left out."], "structure": {"cell": {"a": 7.926, "b": 3.415, "c": 8.624, "beta": 101.35}, "sites": [["Rh", "4i", 0.0093, 0, 0.2653], ["Rh", "4i", 0.3219, 0, 0.9057], ["Rh", "4i", 0.3353, 0, 0.4186], ["B", "4i", 0.3249, 0, 0.6586], ["P", "2a", 0, 0, 0]], "relaxed_in": "r²SCAN", "starting_structure": "a calculated one from the Alexandria database"}, "values": {"plasma_frequency_eV": 4.96, "rms_fermi_velocity_1e5_m_per_s": 5.71, "resistivity_times_mean_free_path_1e-16_ohm_m2": 12.1, "lowest_plasma_frequency_eV": 4.58, "highest_plasma_frequency_eV": 5.59, "resistivity_times_mean_free_path_along_best_axis_1e-16_ohm_m2": 9.91, "resistivity_times_mean_free_path_along_worst_axis_1e-16_ohm_m2": 14.0}, "ground_state": {"method": "r²SCAN", "program": "dft", "energy_above_hull_meV_per_atom": 72, "magnetic_order": "none"}, "notes_on_the_results": {"notes": ["The plasma frequency is 5.59 eV at 10° from a, 4.66 along b and 4.58 at 10° from the normal to the ab plane, with a root mean square of 4.96. On their own k-mesh, these sums have 0.37 states per eV and atom at the Fermi level.", "The resistivity times λ is 9.91 × 10⁻¹⁶ Ω m² at 5° from a, 13.3 along b and 14.0 at 5° from the normal to the ab plane, with a harmonic mean of 12.1."]}, "run_times": {"this_property": ["r²SCAN single point with band energies, 10 runs (9 atoms, 450 k-points): from 5 s (bands at 209 k-points) to 27 s (bands at 1,308 k-points) on 16 vCPUs, summing to 2.3 min.", "BoltzTraP2, band interpolation and Boltzmann transport, 3 runs (9 atoms): from 8 s (5 bands, 209 irreducible k-points) to 17 s (6 bands, 1,403 irreducible k-points) on 4 vCPUs (AMD EPYC), summing to 34 s.", "BoltzTraP2, band interpolation and Boltzmann transport (9 atoms, 7 bands, 3,924 irreducible k-points): 43 s on 32 vCPUs (AMD EPYC).", "Together these used 63 vCPU-minutes."]}}